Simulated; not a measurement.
{"material": "amorphous Zr₆₁Nb₂₀Hf₁₉ oxide", "family": "optical oxide films and glasses", "design": {"base": "Zr", "second": "Nb", "second_percent": 20, "third": "Hf", "third_percent": 19, "fourth": null, "fourth_percent": 0}, "nominal_atomic_percent": {"Hf": 6.13, "Nb": 6.45, "O": 67.74, "Zr": 19.68}, "method": "One cell of this glass, which learned potentials quenched from the melt and DFT then relaxed. One cell's values scatter about the glass's. Springs kept the hot anions from pairing. So fast a quench leaves more disorder than a real glass has, and the composition may really crystallise or unmix. VASP then calculated the cells in r²SCAN+rVV10 at one k-point, without spin. A cell counts as relaxed if no force is over 0.15 eV/Å. A learned potential proposes how the ions follow a strain or a field, and directions in which it slides are pinned. That can leave one cell's modulus a fifth too high. The moduli are Voigt's averages, an upper bound. Neighbours are counted within 1.32 times the cation's usual distance to its three nearest anions, and their means are over the cations. The mean bond length averages each kind of bond's median. The formation energy is from the elements' crystals and molecules, whose runs had their own cutoff and k-meshes, with no correction. The electrons' responses are plain r²SCAN's. The spectrum is of independent electrons on a finer mesh, with the empty bands raised by HSE06's shift. Tauc's line is fitted where α is 30,000 to 200,000 per cm, and no gap is given where it ends well below the cells' lowest transitions. The index is at 633 nm, from ε∞ in a finite field, with that spectrum's dispersion.", "check_against_measurements": {"summary": "Against measurements on dense films and bulk glasses of oxides and oxynitrides, this method's mean error, and its root-mean-square error in a change, were: density 1% low and 5% (45 cases); Young's modulus 18% low and 21% (29 cases); index 1% high and 3% (34 cases); dielectric constant κ 3% low and 37% (76 cases); Tauc gap 13% low and 23% (31 cases, and 1 with no value). Over amorphous materials of all sorts, they were 1% high and 2% for 50 bond lengths, and 1% high and 13% for 53 coordination numbers. No formation energy or thermal conductivity was compared.", "properties": {"density": {"bar": "met", "least_change_taken_as_resolved": "12%"}, "Young's modulus": {"bar": "missed, with an error in a change of 21% (23% among films), against a bar of 11% and 64% for predicting no change", "least_change_taken_as_resolved": "26%"}, "refractive index": {"bar": "missed, with an error in a change of 4.1% among films, against a bar of 3.5% and 19% for predicting no change", "least_change_taken_as_resolved": "7%"}, "dielectric constant κ": {"bar": "missed, with an error in a change of 37% (45% among films), against a bar of 15% and 90% for predicting no change", "least_change_taken_as_resolved": "57%"}, "Tauc gap": {"bar": "missed, with an error in a change of 23%, against a bar of 9% and 39% for predicting no change", "least_change_taken_as_resolved": "26%"}, "mean bond length": {"bar": "missed, with an error in a change of 2.7% among films, against a bar of 2% and 22% for predicting no change", "least_change_taken_as_resolved": "4%"}, "mean coordination number": {"bar": "missed, with an error in a change of 13% (15% among films), against a bar of 10% and 69% for predicting no change", "least_change_taken_as_resolved": "17%"}}}, "known_limit": "In the comparison with measurements, five of nine films with much La or Zr had a calculated κ of 1.6 to 1.8 times the measured one, though two of LaLuO₃ had a third too little. So a rise in κ that comes from adding either may not be real.", "atoms_in_the_cell": {"Hf": 6, "Nb": 8, "O": 70, "Zr": 19}, "density_g_per_cm3": 6.13, "youngs_modulus_gpa": 134.115, "mean_coordination": 6.394, "mean_bond_length_angstrom": 2.101, "formation_energy_ev_per_atom": -3.466, "bulk_modulus_gpa": 116.069, "shear_modulus_gpa": 51.29, "failures": [], "structure_from_the_learned_potential": {"cubic_cell_side_angstrom": 10.832, "positions_angstrom": {"Hf": [[10.73, 2.982, 1.234], [8.836, 4.322, 3.188], [9.085, 7.503, 4.322], [9.589, 1.443, 4.009], [3.378, 4.507, 1.405], [5.533, 5.547, 10.231]], "Nb": [[6.333, 0.638, 9.503], [1.431, 3.241, 6.231], [8.624, 3.847, 8.998], [3.99, 0.824, 2.281], [2.738, 1.081, 9.746], [1.909, 4.389, 9.352], [4.014, 9.049, 9.255], [0.925, 8.264, 9.736]], "O": [[3.464, 2.795, 9.286], [4.329, 5.062, 3.292], [2.022, 7.64, 3.361], [1.083, 1.655, 9.237], [5.04, 7.321, 9.206], [5.138, 8.022, 3.187], [5.776, 2.202, 2.791], [9.111, 5.629, 8.738], [9.925, 4.865, 1.356], [4.148, 9.179, 0.285], [4.178, 0.312, 8.6], [3.299, 6.829, 5.691], [0.24, 2.13, 5.535], [7.918, 1.145, 10.364], [10.65, 3.1, 3.233], [2.258, 10.138, 5.583], [10.125, 7.289, 10.785], [0.891, 5.244, 5.723], [0.118, 0.087, 3.295], [2.841, 10.037, 2.672], [7.768, 3.929, 7.165], [2.673, 7.688, 8.667], [6.047, 9.574, 9.282], [4.368, 9.092, 7.225], [5.382, 1.238, 0.19], [0.481, 3.952, 7.851], [10.429, 10.725, 7.9], [2.683, 3.72, 4.809], [2.959, 4.671, 7.572], [8.643, 2.528, 2.012], [9.917, 3.089, 10.161], [8.197, 8.469, 8.162], [3.796, 1.103, 4.19], [1.639, 3.662, 0.319], [8.259, 2.94, 4.703], [5.646, 10.131, 5.324], [8.156, 9.368, 0.494], [5.144, 3.937, 0.597], [2.888, 2.034, 6.789], [8.328, 10.749, 3.018], [0.008, 7.966, 7.971], [9.056, 6.394, 6.149], [1.777, 5.382, 2.327], [10.099, 5.973, 3.549], [8.908, 0.506, 5.667], [3.357, 5.289, 10.151], [1.731, 7.718, 0.616], [5.468, 10.518, 2.32], [5.444, 1.944, 6.002], [5.981, 7.051, 6.675], [7.251, 4.069, 10.194], [5.438, 4.988, 8.274], [5.292, 4.412, 5.762], [4.533, 6.448, 1.178], [6.178, 2.231, 8.44], [10.584, 9.695, 10.281], [10.552, 8.648, 5.264], [2.178, 9.891, 9.498], [0.944, 5.98, 9.295], [7.831, 8.81, 5.438], [7.127, 4.566, 2.119], [7.68, 7.934, 2.864], [10.468, 0.988, 0.812], [6.997, 6.688, 0.325], [7.482, 5.817, 4.21], [10.36, 8.402, 2.603], [7.228, 0.08, 7.563], [2.736, 0.921, 0.728], [8.99, 2.09, 8.088], [3.382, 2.744, 2.362]], "Zr": [[4.628, 3.122, 4.2], [10.016, 0.937, 9.531], [1.265, 9.457, 4.044], [4.631, 3.211, 7.516], [0.202, 6.574, 1.732], [7.62, 1.853, 6.551], [6.417, 9.048, 7.057], [4.042, 6.523, 7.48], [2.409, 5.751, 4.356], [7.017, 5.468, 6.142], [6.635, 9.585, 3.622], [9.503, 9.484, 6.842], [3.914, 0.17, 6.115], [6.263, 6.435, 2.426], [3.511, 8.209, 1.902], [8.312, 7.866, 10.141], [6.783, 2.698, 1.109], [10.637, 6.015, 7.359], [9.669, 10.078, 1.596]]}}, "structure_relaxed_by_dft": {"cubic_cell_side_angstrom": 10.813, "positions_angstrom": {"Hf": [[10.714, 2.987, 1.239], [8.826, 4.324, 3.194], [9.078, 7.497, 4.305], [9.557, 1.432, 3.989], [3.364, 4.494, 1.396], [5.522, 5.53, 10.217]], "Nb": [[6.323, 0.624, 9.485], [1.427, 3.205, 6.233], [8.601, 3.835, 8.986], [3.975, 0.824, 2.284], [2.755, 1.084, 9.744], [1.899, 4.365, 9.333], [4.025, 9.024, 9.251], [0.928, 8.257, 9.71]], "O": [[3.481, 2.796, 9.278], [4.288, 5.05, 3.287], [2.006, 7.608, 3.338], [1.104, 1.665, 9.225], [5.029, 7.301, 9.209], [5.138, 8.013, 3.178], [5.762, 2.191, 2.789], [9.09, 5.614, 8.716], [9.896, 4.863, 1.354], [4.143, 9.176, 0.293], [4.202, 0.301, 8.607], [3.283, 6.814, 5.666], [0.232, 2.106, 5.526], [7.904, 1.162, 10.344], [10.62, 3.099, 3.24], [2.239, 10.116, 5.582], [10.096, 7.3, 10.761], [0.884, 5.215, 5.718], [0.114, 0.093, 3.283], [2.835, 10.005, 2.68], [7.748, 3.921, 7.159], [2.668, 7.671, 8.647], [6.054, 9.53, 9.26], [4.36, 9.063, 7.207], [5.357, 1.233, 0.181], [0.471, 3.93, 7.844], [10.44, 10.715, 7.88], [2.667, 3.688, 4.806], [2.939, 4.659, 7.559], [8.627, 2.531, 2.019], [9.911, 3.089, 10.145], [8.197, 8.468, 8.128], [3.776, 1.094, 4.195], [1.646, 3.637, 0.321], [8.248, 2.95, 4.706], [5.65, 10.133, 5.315], [8.128, 9.373, 0.48], [5.127, 3.916, 0.598], [2.879, 2.008, 6.807], [8.313, 10.738, 3.002], [0.013, 7.953, 7.965], [9.044, 6.38, 6.137], [1.753, 5.349, 2.313], [10.097, 5.963, 3.548], [8.882, 0.498, 5.652], [3.354, 5.266, 10.136], [1.738, 7.694, 0.6], [5.455, 10.505, 2.311], [5.43, 1.954, 5.989], [5.979, 7.044, 6.681], [7.237, 4.08, 10.19], [5.428, 4.99, 8.256], [5.287, 4.426, 5.747], [4.521, 6.428, 1.174], [6.172, 2.232, 8.434], [10.569, 9.699, 10.273], [10.54, 8.628, 5.263], [2.181, 9.88, 9.472], [0.94, 5.965, 9.295], [7.821, 8.791, 5.409], [7.106, 4.554, 2.124], [7.684, 7.93, 2.836], [10.443, 1.0, 0.815], [6.983, 6.679, 0.334], [7.484, 5.829, 4.196], [10.354, 8.396, 2.609], [7.221, 0.088, 7.563], [2.707, 0.899, 0.744], [8.976, 2.089, 8.073], [3.371, 2.732, 2.365]], "Zr": [[4.613, 3.114, 4.196], [10.017, 0.946, 9.51], [1.259, 9.437, 4.028], [4.632, 3.216, 7.509], [0.198, 6.569, 1.719], [7.6, 1.862, 6.535], [6.41, 9.04, 7.022], [4.034, 6.524, 7.446], [2.385, 5.718, 4.336], [7.017, 5.467, 6.129], [6.631, 9.574, 3.602], [9.492, 9.493, 6.817], [3.896, 0.155, 6.113], [6.273, 6.433, 2.417], [3.502, 8.18, 1.901], [8.271, 7.872, 10.109], [6.769, 2.698, 1.107], [10.626, 6.007, 7.342], [9.663, 10.061, 1.574]]}}, "run_times": ["melt and quench on the learned potential PET-MAD-S 1.6 (with VASP's single points, to correct its pressure), 6 runs (96 to 103 atoms): 9,062 to 9,975 s each on 4 vCPUs (AMD EPYC).", "r²SCAN+rVV10 relaxation in VASP, 6 runs (96 to 103 atoms): 265 to 655 s each on 16 vCPUs (AMD EPYC, Intel Xeon).", "r²SCAN response to a field in VASP, 4 runs (96 to 99 atoms): 1,309 to 3,157 s each on 16 vCPUs (AMD EPYC, Intel Xeon).", "r²SCAN+rVV10 force constants in VASP, 4 runs (96 to 99 atoms): 535 to 804 s each on 16 vCPUs (AMD EPYC, Intel Xeon).", "r²SCAN+rVV10 elastic constants in VASP, 5 runs (96 to 103 atoms): 734 to 1,347 s each on 16 vCPUs (AMD EPYC, Intel Xeon).", "HSE06 levels in VASP, 4 runs (96 to 99 atoms): 170 to 350 s each on 16 vCPUs (Intel Xeon).", "r²SCAN optical spectrum in VASP, 4 runs (96 to 99 atoms): 591 to 814 s each on 16 vCPUs (Intel Xeon).", "r²SCAN+rVV10 elastic constants in VASP, with no result: 1,836 s on 16 vCPUs (AMD EPYC)."]}